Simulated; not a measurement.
{"material": "amorphous Si₀.₉Zn₀.₁O₁.₉ on GaN", "family": "amorphous insulators on GaN and silicon carbide", "design": {"channel": "GaN", "host": "Si", "guest": "Zn", "share": 0.1, "nitrogen": 0}, "what": "one cell of amorphous Si₀.₉Zn₀.₁O₁.₉", "formula": "Zn4O76Si36", "method": "Quenched from the melt with the learned potential PET-MAD, which also gave the vibrations, and relaxed with its cell in r²SCAN (our DFT code). The gap with vibrations is from one snapshot, so its difference from the gap at rest is noisy. A gap is at Γ. It passes over one filled level for every 20 anions, and up to as many empty ones that are spread over fewer than ten atoms. The optical permittivity is from r²SCAN in VASP.", "check_against_measurements": {"summary": "Barriers for holes were compared with 18 photoemission values from three groups, mostly of simple oxides on GaN. A change of insulator within one group's values was 0.63 eV off, against 1.03 eV for predicting no change, but among the metal oxides alone it was hardly better than predicting no change. Barriers for electrons failed the same check (1.6 eV off, no better than no change), and oxynitrides, the interface's own dipole and the other properties are unchecked.", "properties": {"barrier for holes": {"bar": "missed, with an error in a change of 0.63 eV, where 0.5 was allowed and predicting no change gives 1.03", "least_change_taken_as_resolved": "0.65 eV"}}, "failed": {"barrier for electrons": "an error in a change of 1.63 eV, against a bar of 0.50 and 1.60 for predicting no change"}}, "known_limit": "Against 12 measured cases on GaN and SiC, ten of this method's conduction edges were within about 0.8 eV, as often high as low. MgO's was about 3 eV too low, and that of an oxide of Al and Ti 1.5 eV too high. So a change in the barrier for electrons between insulators was no better than predicting none.", "caveats": ["By our own rule, a cell is partly crystallised if its cations' strongest Bragg peak is over half a perfect crystal's. Glassy ones have 0.15 to 0.4 of it, and some lie between.", "The hybrid's gaps of these glasses can miss those of real films by about 2 eV either way. Silica's is 9.9 eV against a measured 8.9 (Afanas'ev and Stesmans, 2000), and MgO's barriers on GaN are 2.3 eV for holes and 0.1 for electrons, against a measured 1.2 and 2.8 (Supardan and colleagues, 2019)."], "quench_ps": 13.8, "partly_crystallised": false, "density_g_cm3": 2.183, "optical_permittivity_zz": 2.066, "gap_ev": {"r2scan": 5.949, "hse06": 5.682, "dielectric_dependent_pbe0": 8.91, "dielectric_dependent_pbe0_with_vibrations": 8.853}, "cations": {"Si": {"anions_around": 4.0, "median_bond_angstrom": 1.621}, "Zn": {"anions_around": 3.5, "median_bond_angstrom": 1.981}}, "largest_force_left_ev_angstrom": 0.043, "structure_from_learned_potential": {"lattice_angstrom": [[12.331, 0.0, 0.0], [0.0, 12.331, 0.0], [0.0, 0.0, 12.331]], "sites_fractional": [["O", 0.9127, 0.1147, 0.6573], ["O", 0.5232, 0.9283, 0.7657], ["O", 0.6044, 0.2722, 0.2052], ["O", 0.2093, 0.1269, 0.2685], ["O", 0.5845, 0.7642, 0.4387], ["O", 0.5667, 0.9415, 0.5581], ["O", 0.0724, 0.7702, 0.0198], ["Si", 0.1567, 0.3198, 0.5516], ["O", 0.7591, 0.6403, 0.4123], ["O", 0.4799, 0.3852, 0.3346], ["O", 0.5406, 0.1225, 0.6718], ["O", 0.463, 0.7759, 0.1642], ["O", 0.4977, 0.149, 0.8845], ["O", 0.4158, 0.3658, 0.1367], ["Si", 0.2999, 0.483, 0.6973], ["O", 0.2653, 0.6078, 0.6749], ["Si", 0.5365, 0.4397, 0.7707], ["Si", 0.177, 0.0591, 0.8072], ["O", 0.5723, 0.5465, 0.4599], ["O", 0.3002, 0.0094, 0.8322], ["O", 0.1478, 0.6011, 0.9071], ["Si", 0.3201, 0.4549, 0.1241], ["Zn", 0.3815, 0.8481, 0.7163], ["Si", 0.6204, 0.521, 0.9952], ["Si", 0.5589, 0.4913, 0.3373], ["O", 0.3019, 0.7993, 0.8408], ["Si", 0.0809, 0.1198, 0.2334], ["O", 0.8565, 0.9266, 0.5593], ["O", 0.3997, 0.9059, 0.001], ["Si", 0.1795, 0.0748, 0.0259], ["Si", 0.9692, 0.3384, 0.9062], ["Si", 0.1382, 0.7513, 0.1322], ["O", 0.2326, 0.7757, 0.5445], ["O", 0.1118, 0.9448, 0.8064], ["O", 0.2756, 0.4509, 0.8189], ["O", 0.0139, 0.4383, 0.1825], ["Si", 0.8417, 0.5526, 0.8875], ["O", 0.1949, 0.9216, 0.3962], ["O", 0.5414, 0.4823, 0.8958], ["O", 0.5228, 0.3139, 0.7606], ["Si", 0.8456, 0.0001, 0.6698], ["O", 0.0463, 0.2946, 0.6253], ["Si", 0.7349, 0.5648, 0.6734], ["O", 0.0308, 0.0206, 0.303], ["O", 0.6753, 0.4518, 0.2893], ["Si", 0.5017, 0.8382, 0.5108], ["O", 0.2899, 0.1262, 0.0772], ["O", 0.079, 0.083, 0.107], ["O", 0.0239, 0.7535, 0.8147], ["Si", 0.3714, 0.8641, 0.1294], ["Si", 0.1192, 0.5122, 0.2137], ["Si", 0.6952, 0.3683, 0.1879], ["Si", 0.048, 0.6849, 0.9228], ["O", 0.9432, 0.5297, 0.4235], ["O", 0.4153, 0.1828, 0.2494], ["O", 0.3278, 0.5935, 0.4757], ["O", 0.6665, 0.6604, 0.6093], ["Si", 0.4709, 0.192, 0.7637], ["O", 0.8716, 0.4244, 0.8807], ["O", 0.0828, 0.4003, 0.8937], ["Si", 0.1867, 0.4762, 0.9099], ["Si", 0.2351, 0.6455, 0.5499], ["O", 0.5609, 0.6181, 0.0595], ["O", 0.2528, 0.4404, 0.015], ["O", 0.8138, 0.6044, 0.7693], ["O", 0.1236, 0.1254, 0.7086], ["Si", 0.8592, 0.6004, 0.4896], ["Si", 0.4772, 0.2977, 0.2321], ["O", 0.9582, 0.295, 0.0307], ["O", 0.4588, 0.7602, 0.6094], ["O", 0.3475, 0.1928, 0.7244], ["O", 0.0085, 0.2302, 0.2352], ["O", 0.3983, 0.871, 0.4363], ["Zn", 0.4863, 0.0037, 0.8976], ["O", 0.0393, 0.8506, 0.6274], ["Si", 0.0795, 0.902, 0.3356], ["O", 0.5199, 0.5953, 0.2683], ["Si", 0.2898, 0.9022, 0.9151], ["O", 0.1995, 0.9458, 0.0019], ["O", 0.9009, 0.7105, 0.5472], ["Zn", 0.2929, 0.1253, 0.5984], ["O", 0.2642, 0.7892, 0.1246], ["O", 0.3663, 0.5781, 0.1285], ["O", 0.965, 0.2413, 0.8178], ["O", 0.2981, 0.9674, 0.5951], ["O", 0.3621, 0.9737, 0.2032], ["Si", 0.0192, 0.869, 0.7559], ["O", 0.4373, 0.4946, 0.6936], ["O", 0.2275, 0.4371, 0.215], ["Si", 0.6482, 0.6584, 0.4776], ["O", 0.8122, 0.5165, 0.5798], ["Si", 0.0084, 0.1955, 0.7017], ["O", 0.1508, 0.1327, 0.913], ["O", 0.2136, 0.2145, 0.5069], ["O", 0.7184, 0.0125, 0.6958], ["O", 0.648, 0.4776, 0.7144], ["O", 0.9388, 0.6159, 0.9468], ["Si", 0.476, 0.6443, 0.1553], ["Si", 0.5883, 0.0011, 0.6743], ["Si", 0.3217, 0.1023, 0.2037], ["Si", 0.9468, 0.833, 0.5359], ["O", 0.7318, 0.5724, 0.9535], ["Si", 0.2781, 0.8874, 0.4924], ["O", 0.9944, 0.8448, 0.4158], ["O", 0.13, 0.6193, 0.1385], ["O", 0.6569, 0.4235, 0.075], ["O", 0.1125, 0.5993, 0.5342], ["O", 0.9028, 0.9306, 0.7675], ["O", 0.1079, 0.395, 0.4545], ["Zn", 0.4488, 0.6048, 0.5688], ["Si", 0.0726, 0.5186, 0.4401], ["O", 0.0886, 0.8217, 0.2312], ["O", 0.1178, 0.5684, 0.3298], ["Si", 0.9509, 0.3235, 0.1596], ["O", 0.2434, 0.3986, 0.6171], ["O", 0.8212, 0.332, 0.1883]]}, "structure_after_r2scan": {"lattice_angstrom": [[12.312, -0.028, -0.267], [-0.028, 11.951, -0.277], [-0.267, -0.277, 12.877]], "sites_fractional": [["O", 0.9212, 0.1014, 0.6585], ["O", 0.5305, 0.9241, 0.7695], ["O", 0.6048, 0.276, 0.1844], ["O", 0.2053, 0.1381, 0.264], ["O", 0.5902, 0.7688, 0.4438], ["O", 0.5621, 0.9424, 0.5698], ["O", 0.0595, 0.7767, 0.0403], ["Si", 0.1527, 0.304, 0.5565], ["O", 0.7619, 0.63, 0.4181], ["O", 0.486, 0.3907, 0.3174], ["O", 0.5507, 0.1238, 0.6903], ["O", 0.4632, 0.7868, 0.1617], ["O", 0.5087, 0.1513, 0.8929], ["O", 0.418, 0.3688, 0.1235], ["Si", 0.2926, 0.486, 0.6992], ["O", 0.2633, 0.6123, 0.666], ["Si", 0.5368, 0.4504, 0.7723], ["Si", 0.1707, 0.0697, 0.8225], ["O", 0.5743, 0.5475, 0.4484], ["O", 0.297, 0.0297, 0.8493], ["O", 0.1508, 0.6119, 0.9315], ["Si", 0.32, 0.4572, 0.1121], ["Zn", 0.3849, 0.8452, 0.7103], ["Si", 0.6222, 0.5353, 0.9911], ["Si", 0.5639, 0.5002, 0.3241], ["O", 0.3141, 0.8103, 0.8331], ["Si", 0.0765, 0.117, 0.2302], ["O", 0.8578, 0.9091, 0.5649], ["O", 0.3973, 0.913, 0.0049], ["Si", 0.1647, 0.0632, 0.0298], ["Si", 0.961, 0.3428, 0.901], ["Si", 0.1352, 0.7601, 0.1449], ["O", 0.2269, 0.7643, 0.5226], ["O", 0.116, 0.9496, 0.7966], ["O", 0.2622, 0.4693, 0.8157], ["O", 0.0151, 0.4376, 0.1624], ["Si", 0.8362, 0.5613, 0.8853], ["O", 0.1972, 0.9377, 0.4112], ["O", 0.5411, 0.5063, 0.8898], ["O", 0.5403, 0.32, 0.7785], ["Si", 0.8495, 0.9876, 0.6715], ["O", 0.0393, 0.289, 0.6212], ["Si", 0.7357, 0.5679, 0.6708], ["O", 0.0306, 0.0303, 0.3111], ["O", 0.6768, 0.463, 0.2702], ["Si", 0.502, 0.8343, 0.5151], ["O", 0.2733, 0.1268, 0.0794], ["O", 0.0746, 0.0538, 0.115], ["O", 0.0356, 0.757, 0.8295], ["Si", 0.3686, 0.8716, 0.1261], ["Si", 0.1195, 0.5086, 0.2107], ["Si", 0.6941, 0.3758, 0.1698], ["Si", 0.0471, 0.6943, 0.9371], ["O", 0.9365, 0.4968, 0.4287], ["O", 0.4138, 0.1913, 0.2385], ["O", 0.3259, 0.57, 0.4781], ["O", 0.6749, 0.666, 0.6043], ["Si", 0.4834, 0.1968, 0.7781], ["O", 0.8602, 0.4279, 0.8797], ["O", 0.0738, 0.4096, 0.892], ["Si", 0.1831, 0.4824, 0.9107], ["Si", 0.2336, 0.6323, 0.5419], ["O", 0.5664, 0.6288, 0.0647], ["O", 0.2542, 0.4329, 0.0042], ["O", 0.8121, 0.6089, 0.7698], ["O", 0.1303, 0.1456, 0.7296], ["Si", 0.8612, 0.5812, 0.4914], ["Si", 0.4802, 0.3028, 0.2156], ["O", 0.9515, 0.2915, 0.0156], ["O", 0.4612, 0.7508, 0.6036], ["O", 0.3605, 0.2029, 0.7349], ["O", 0.0024, 0.2276, 0.2136], ["O", 0.3971, 0.867, 0.4426], ["Zn", 0.4967, 0.0009, 0.8988], ["O", 0.0446, 0.8344, 0.6352], ["Si", 0.0816, 0.9121, 0.3493], ["O", 0.519, 0.607, 0.2636], ["Si", 0.294, 0.9107, 0.9126], ["O", 0.1941, 0.936, 0.9892], ["O", 0.918, 0.6945, 0.5379], ["Zn", 0.2977, 0.1184, 0.6232], ["O", 0.2592, 0.7975, 0.1265], ["O", 0.3684, 0.5838, 0.1172], ["O", 0.9558, 0.2475, 0.8082], ["O", 0.3053, 0.9535, 0.6066], ["O", 0.3583, 0.9819, 0.2024], ["Si", 0.0247, 0.8616, 0.7572], ["O", 0.4303, 0.4902, 0.6973], ["O", 0.2322, 0.4401, 0.1999], ["Si", 0.6536, 0.6595, 0.478], ["O", 0.8114, 0.5098, 0.584], ["Si", 0.008, 0.1972, 0.7027], ["O", 0.1252, 0.1284, 0.9281], ["O", 0.2102, 0.1904, 0.5265], ["O", 0.725, 0.0045, 0.6989], ["O", 0.6392, 0.4905, 0.708], ["O", 0.9371, 0.6231, 0.9453], ["Si", 0.4785, 0.652, 0.1519], ["Si", 0.5934, 0.9978, 0.6845], ["Si", 0.3138, 0.1107, 0.1999], ["Si", 0.9562, 0.8232, 0.538], ["O", 0.7309, 0.5894, 0.9503], ["Si", 0.2794, 0.8833, 0.4963], ["O", 0.0018, 0.8533, 0.4272], ["O", 0.1301, 0.6265, 0.157], ["O", 0.6578, 0.431, 0.0609], ["O", 0.1125, 0.5792, 0.5254], ["O", 0.9059, 0.9185, 0.7657], ["O", 0.1094, 0.3665, 0.4527], ["Zn", 0.451, 0.5885, 0.5642], ["Si", 0.0681, 0.491, 0.4357], ["O", 0.0944, 0.8295, 0.2466], ["O", 0.1071, 0.5393, 0.3303], ["Si", 0.9468, 0.3219, 0.1401], ["O", 0.2353, 0.3923, 0.6233], ["O", 0.8195, 0.3363, 0.1688]]}, "run_times": ["r²SCAN and HSE06 on the channel's crystal in our DFT code (4 atoms): 11 s on 16 vCPUs (Intel Xeon).", "melt, quench and vibrations of the glass with PET-MAD, 6 runs (116 atoms): 1,247 to 2,965 s each on 4 vCPUs (AMD EPYC, Intel Xeon).", "r²SCAN relaxation of the glass in our DFT code, 6 runs (116 atoms): 167 to 259 s each on 16 vCPUs (AMD EPYC, Intel Xeon).", "levels of the glass in our DFT code, once with HSE06 and twice with dielectric-dependent PBE0, 6 runs (116 atoms): 216 to 389 s each on 16 vCPUs (AMD EPYC, Intel Xeon).", "melt and quench of the insulator on the channel with PET-MAD, 10 runs (299 atoms): 785 to 2,115 s each on 16 vCPUs (AMD EPYC, Intel Xeon).", "r²SCAN relaxation of the stack in our DFT code, 10 runs (389 atoms): 312 to 669 s each on 16 vCPUs (AMD EPYC, Intel Xeon)."]}